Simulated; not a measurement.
{"formula": "BaCaAg", "space_group": "P2_1/c", "property": "surface energy and work function", "of": {"face": "(0 1 0)", "termination": "Ag, with Ba at 0.19 Å beneath it as cut"}, "method": {"name": "r²SCAN on a slab", "program": "dft", "known_error": "In our r²SCAN tests, work functions were 0.2 eV too low on average and up to 0.7 (37 faces of 16 crystals), and five elements' mean surface energies within 21% of measurement; compounds' are untested."}, "notes": ["The slab was started in the crystal's magnetic order, and no other was tried at the face.", "The surface stress is rough: in our test on one face of a metal, it went from 0.8 to 1.9 N/m with the mesh and the thickness.", "The cut breaks 9.0 Ba–Ag (3.39 to 3.85 Å), 9.0 Ba–Ca (4.10 to 4.39 Å), 4.5 Ba–Ba (4.19 to 4.25 Å), 4.5 Ca–Ca (3.77 to 3.89 Å), 3.0 Ca–Ag (3.55 Å) and 1.5 Ag–Ag (3.11 Å) bonds per nm², for the two new faces together.", "The slab is bare and stoichiometric. A learned potential (PET-OMat) chose its cut and starting positions, from which r²SCAN relaxed it. A reconstruction may have been missed, and no other thickness was tried."], "caution": "The crystal's structure or ground state is in some doubt; see the notes after the results.", "values": {"surface_energy_J_per_m2": 0.47, "work_function_eV": 2.54, "tensile_surface_stress_averaged_over_directions_N_per_m": 0.0, "outer_atoms_move_out_from_slab_middle_A": {"Ag": -0.55}}, "structure": {"cell": {"a": 8.197, "b": 6.869, "c": 8.582, "beta": 108.82}, "sites": [["Ba", "4e", 0.1428, 0.1231, 0.3614], ["Ca", "4e", 0.4231, 0.6497, 0.3061], ["Ag", "4e", 0.1774, 0.5954, 0.5197]], "relaxed_in": "r²SCAN", "starting_structure": "a calculated one from the Alexandria database", "slab": {"atoms": 24, "thickness_A": 13.7, "surface_cell": {"a": 8.2, "b": 8.58, "gamma": 108.8}}}, "ground_state": {"method": "r²SCAN", "program": "dft", "energy_above_hull_meV_per_atom": 32, "magnetic_order": "none"}, "notes_on_the_results": {"notes": ["Another cut of this face gives 0.51 J/m².", "The remaining notes are on the crystal's structure and ground state.", "No moments are counted, by the atomic spheres and the net moment, but the run that gives the ground state's energy is spin-polarised, which the real crystal may not be. Its spin density's absolute value adds up to 0.17 μB per atom. Other results here may be for a state without spin."]}, "run_times": {"this_property": ["The learned potential PET-OMat, first guess at the structure, which DFT may not use (12 atoms): 15 s on 4 vCPUs (AMD EPYC).", "The learned potential PET-OMat, screening and relaxations of candidate slabs, 3 runs (at most 96 atoms): from 27 s (1 face) to 4.0 min (16 faces) on 16 vCPUs, summing to 5.2 min.", "r²SCAN relaxation in a fixed cell, 5 runs (24 atoms, spin-polarised, cell with vacuum): from 4.7 min (30 k-points, 4 steps) to 17 min (25 k-points, 4 steps) on 16 vCPUs (Intel Xeon), summing to 63 min.", "r²SCAN single point, 8 runs (spin-polarised): from 2.3 min (12 atoms, 448 k-points) to 12 min (24 atoms, 49 k-points, cell with vacuum) on 16 vCPUs, summing to 44 min.", "Together these used 30 vCPU-hours.", "These runs were for 5 cuts of its faces together."]}}